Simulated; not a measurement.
{"material": "amorphous SiO₂/largely crystalline HfO₂ with an oxide layer of 75% P and 25% Li", "family": "dipole layers between amorphous silica and largely crystalline hafnia", "design": {"dopant": "Li", "codopant": "P", "share": 75}, "added_cations_1e14_per_cm2": {"Li": 1.81, "P": 5.44}, "method": "Learned potentials made this structure. NEP89 quenched the two films, and PET-MAD relaxed them, and then, with every mass set to 25 u, melted the middle of the stack at 5000 K, held it at 3200 K for 4.5 ps, cooled it to 1400 K in 9 ps and then to 100 K, and relaxed it. r²SCAN at 500 eV (PAW, Γ point, dipole correction) then relaxed it for up to 12 steps, towards 0.12 eV/Å. Atoms tagged 0 stayed where the potentials put them, and those tagged 2 moved as one body. The undoped stacks' and crystalline oxides' values were calculated beforehand in the DFT code, with the same PAW files. A threshold shift is the vacuum step of a blank, which is the same stack with a layer of HfO₂, less this stack's. In trials with P alone, no chain of bonds joined the silica to the hafnia in 3 of 16 cells. The shift of such a cell is that of two separate faces with the oxide between them, and not of a bonded gate stack.", "check_against_measurements": "This method missed its check: for six elements, differences between mean shifts were 0.32 V off, where 0.25 was allowed and predicting no change gives 0.44. That supports a large change's direction, and not its size. The other quantities are unchecked. No measured shift was compared for Li. No measured shift was compared for P.", "limits": "There is no silicon channel, gate metal or fixed charge, and the layer was put at the interface by hand. The potentials have no explicit long-range electrostatics. PET-MAD's energies favour large dipoles more than r²SCAN's do, so it probably exaggerates differences between layers. The slab's free faces can set its gap. The melt's height is fixed by an assumed volume for each oxide, which the added thickness mostly repeats.", "note": "This is one small glass. Its step scatters from glass to glass by 0.6 to 1.2 V, depending on the layer, so only the mean of many is a prediction. A state's shares are as the DFT code divides it among the atoms, and another division would give other shares.", "zero_of_the_shifts": "The blank only adds HfO₂ to HfO₂, which should shift nothing, yet its vacuum step lies 0.26 ± 0.05 V from that of the stack with no layer, for an unknown cause. So the zero of these shifts is unsure by about that much, and those from the blank were mostly more negative than the measured ones.", "threshold_shift_of_all_cells_V": {"mean": -0.681, "standard_error": 0.123, "cells": 127, "mean_from_the_stack_with_no_layer": -0.417}, "r2SCAN": {"vacuum_step_hafnia_less_silica_eV": 1.454, "slab_gap_eV": 2.792, "highest_filled_state_shares": {"Si": 0.0, "O": 0.94, "Hf": 0.05, "Li": 0.0, "P": 0.0}, "lowest_empty_state_shares": {"Si": 0.25, "O": 0.72, "Hf": 0.0, "Li": 0.03, "P": 0.0}, "threshold_shift_V": -2.962, "largest_force_left_eV_per_angstrom": 0.08, "dopants": {"Li": {"effective_coordination_number": 2.89, "oxygen_bond_angstrom": 2.043, "share_of_its_oxygens_on_Si": 0.67, "share_of_its_oxygens_on_Hf": 0.33}, "P": {"effective_coordination_number": 3.95, "oxygen_bond_angstrom": 1.537, "share_of_its_oxygens_on_Si": 0.21, "share_of_its_oxygens_on_Hf": 0.79}}, "Si_O_Si_bridges": 44, "oxygens_on_one_Si": 8, "O_O_bonds": 0}, "structure_from_the_learned_potentials": {"cell_angstrom": [10.5, 10.5, 30.0], "elements": "Si O O O O O O Si O Si O O Si O Si Si O O O O O O O Si O Si Si Si O Si O O Si O Si O O O Si Si O O O O O O Si Si O O O O O O Si Si O O O O O Si Si O O O O Si O Si O Si O Hf Hf O Hf Hf Hf O O Hf Hf O O Hf Hf O Hf O O O O O O O Hf O Hf Hf O O O Hf O O O O O O Hf O O Hf O O O Hf O O O Hf O O O Hf O Hf O O O O O O O Hf Hf O Hf Hf O O O O Li P Li O O P O O P O O O O P O O O O O O O P O P", "tags": "000101010101000101100110101010011100000101101001111000110010110010111110122221212221221211212122211112212211221111111222222112211121212112212111111111111111111111111111", "positions_angstrom": [[4.192, 7.309, 6.504], [10.113, 2.678, 7.18], [5.676, 0.878, 5.382], [10.165, 5.459, 15.255], [7.445, 2.252, 6.888], [3.625, 7.673, 12.575], [2.158, 2.069, 6.659], [4.382, 8.954, 11.92], [2.629, 6.923, 6.277], [1.979, 0.517, 12.368], [1.363, 6.406, 8.605], [0.838, 8.418, 10.241], [7.486, 5.762, 8.839], [6.693, 7.176, 8.726], [5.198, 10.013, 6.202], [8.462, 0.289, 10.056], [8.448, 8.192, 6.638], [7.523, 4.915, 10.192], [7.378, 6.528, 12.01], [10.499, 6.681, 6.237], [5.989, 3.708, 5.515], [3.592, 3.092, 10.768], [9.833, 6.275, 10.5], [3.377, 1.341, 7.455], [9.49, 8.11, 12.189], [1.363, 6.176, 6.977], [10.491, 9.162, 11.465], [5.959, 2.256, 6.265], [5.743, 9.31, 12.649], [1.162, 3.162, 7.341], [6.44, 9.789, 7.223], [4.196, 2.558, 13.357], [0.833, 6.78, 10.097], [9.843, 10.468, 10.812], [8.837, 1.728, 7.485], [5.156, 6.067, 6.145], [8.263, 9.516, 9.041], [6.666, 4.734, 7.885], [5.213, 7.354, 9.342], [4.244, 3.667, 12.165], [4.788, 8.552, 5.598], [6.257, 1.333, 13.26], [5.172, 6.118, 10.425], [4.737, 2.256, 7.365], [7.354, 0.31, 11.227], [1.644, 3.34, 8.896], [6.424, 5.077, 6.291], [6.982, 10.4, 12.813], [8.009, 9.993, 13.899], [3.392, 10.274, 11.837], [1.818, 1.382, 13.669], [8.926, 6.031, 8.155], [8.643, 1.626, 9.093], [3.774, 10.405, 6.871], [1.319, 5.531, 15.363], [6.42, 5.425, 11.265], [4.245, 7.67, 8.102], [7.83, 5.786, 5.79], [4.688, 8.622, 10.302], [1.404, 4.589, 6.654], [1.848, 4.03, 15.54], [9.024, 6.591, 11.895], [8.938, 6.659, 6.645], [8.978, 0.225, 6.873], [1.038, 9.704, 12.539], [2.813, 1.052, 8.952], [1.82, 6.254, 11.266], [2.379, 2.322, 9.982], [1.574, 1.496, 11.098], [2.675, 6.347, 12.65], [5.796, 4.155, 12.011], [8.029, 9.513, 7.431], [7.429, 8.487, 17.373], [9.636, 1.622, 24.191], [4.388, 9.455, 23.09], [0.89, 8.016, 24.614], [6.137, 1.62, 24.191], [9.911, 8.369, 20.159], [9.636, 6.871, 24.19], [2.854, 9.976, 18.655], [2.638, 8.339, 22.797], [7.886, 9.458, 23.093], [2.638, 6.868, 24.187], [4.438, 4.236, 21.079], [0.884, 5.576, 24.556], [0.887, 4.205, 23.088], [9.65, 0.898, 20.447], [7.882, 5.578, 24.563], [2.568, 0.438, 20.484], [7.82, 0.944, 17.385], [7.888, 2.77, 24.617], [5.36, 10.204, 18.296], [6.138, 3.091, 22.802], [4.684, 0.814, 15.177], [7.889, 8.02, 24.618], [4.387, 8.017, 24.616], [7.886, 4.208, 23.091], [0.176, 7.904, 18.234], [3.806, 0.502, 17.143], [4.304, 8.476, 19.27], [6.748, 6.088, 18.262], [2.638, 3.088, 22.796], [4.385, 2.767, 24.616], [6.72, 4.536, 16.217], [7.882, 0.329, 24.566], [9.625, 0.369, 22.606], [7.947, 4.581, 14.528], [5.658, 3.576, 18.87], [0.89, 2.767, 24.615], [2.633, 0.364, 22.605], [2.789, 5.434, 20.473], [8.501, 6.852, 20.255], [9.412, 10.087, 18.966], [1.053, 2.195, 15.327], [0.975, 1.597, 20.4], [0.576, 6.813, 20.741], [7.306, 1.278, 20.16], [0.888, 9.455, 23.089], [9.636, 8.343, 22.802], [6.133, 0.368, 22.606], [0.884, 0.326, 24.558], [4.387, 4.206, 23.088], [2.634, 5.614, 22.604], [6.298, 8.264, 19.812], [3.974, 2.375, 17.542], [6.138, 6.868, 24.19], [6.131, 5.617, 22.604], [6.526, 6.258, 20.395], [8.277, 9.512, 20.97], [1.029, 4.314, 21.003], [4.388, 0.325, 24.561], [4.017, 9.434, 20.981], [6.138, 8.341, 22.802], [4.189, 1.604, 20.411], [9.625, 5.618, 22.605], [5.819, 2.543, 20.627], [7.26, 9.983, 19.069], [9.637, 3.092, 22.802], [2.638, 1.619, 24.188], [9.838, 5.256, 20.431], [4.387, 5.574, 24.56], [3.172, 4.328, 18.783], [7.76, 4.456, 20.906], [0.767, 9.64, 20.978], [8.029, 9.897, 15.779], [4.361, 3.77, 18.04], [3.052, 9.686, 9.618], [4.47, 6.659, 20.306], [3.487, 4.965, 12.688], [6.467, 7.288, 17.25], [9.909, 1.99, 16.48], [4.997, 7.69, 17.39], [5.284, 1.896, 14.306], [6.718, 6.552, 15.907], [2.051, 0.883, 16.341], [1.831, 6.334, 14.029], [1.562, 6.528, 16.619], [9.41, 4.597, 14.186], [9.598, 5.44, 12.873], [2.416, 6.912, 18.891], [9.364, 2.358, 18.923], [0.332, 5.413, 18.524], [10.093, 3.276, 14.007], [8.042, 3.47, 17.18], [4.77, 4.626, 16.846], [1.083, 6.697, 18.113], [5.927, 2.997, 15.107], [8.783, 2.136, 17.525]]}, "structure_after_r2SCAN": {"cell_angstrom": [10.5, 10.5, 30.0], "elements": "Si O O O O O O Si O Si O O Si O Si Si O O O O O O O Si O Si Si Si O Si O O Si O Si O O O Si Si O O O O O O Si Si O O O O O O Si Si O O O O O Si Si O O O O Si O Si O Si O Hf Hf O Hf Hf Hf O O Hf Hf O O Hf Hf O Hf O O O O O O O Hf O Hf Hf O O O Hf O O O O O O Hf O O Hf O O O Hf O O O Hf O O O Hf O Hf O O O O O O O Hf Hf O Hf Hf O O O O Li P Li O O P O O P O O O O P O O O O O O O P O P", "tags": "000101010101000101100110101010011100000101101001111000110010110010111110122221212221221211212122211112212211221111111222222112211121212112212111111111111111111111111111", "positions_angstrom": [[4.192, 7.309, 6.504], [10.113, 2.678, 7.18], [5.676, 0.878, 5.382], [10.219, 5.592, 15.193], [7.445, 2.252, 6.888], [3.7, 7.725, 12.512], [2.158, 2.069, 6.659], [4.433, 9.025, 11.891], [2.629, 6.923, 6.277], [1.992, 0.553, 12.32], [1.363, 6.406, 8.605], [0.835, 8.496, 10.211], [7.486, 5.762, 8.839], [6.693, 7.176, 8.726], [5.198, 10.013, 6.202], [8.451, 0.302, 10.049], [8.448, 8.192, 6.638], [7.536, 4.922, 10.188], [7.37, 6.594, 11.95], [10.499, 6.681, 6.237], [5.989, 3.708, 5.515], [3.588, 3.086, 10.787], [9.828, 6.371, 10.461], [3.377, 1.341, 7.455], [9.463, 8.196, 12.15], [1.363, 6.176, 6.977], [10.489, 9.228, 11.459], [5.959, 2.256, 6.265], [5.736, 9.474, 12.661], [1.162, 3.162, 7.341], [6.44, 9.789, 7.223], [4.258, 2.671, 13.402], [0.83, 6.856, 10.076], [9.831, 10.523, 10.803], [8.837, 1.728, 7.485], [5.156, 6.067, 6.145], [8.263, 9.516, 9.041], [6.666, 4.734, 7.885], [5.213, 7.354, 9.342], [4.253, 3.716, 12.167], [4.788, 8.552, 5.598], [6.362, 1.535, 13.155], [5.167, 6.105, 10.391], [4.737, 2.256, 7.365], [7.303, 0.355, 11.153], [1.644, 3.34, 8.896], [6.424, 5.077, 6.291], [7.0, 10.548, 12.773], [8.094, 10.146, 13.787], [3.381, 10.296, 11.726], [1.898, 1.493, 13.556], [8.926, 6.031, 8.155], [8.643, 1.626, 9.093], [3.774, 10.405, 6.871], [1.374, 5.713, 15.256], [6.432, 5.45, 11.254], [4.245, 7.67, 8.102], [7.83, 5.786, 5.79], [4.759, 8.652, 10.283], [1.404, 4.589, 6.654], [1.962, 4.237, 15.421], [9.017, 6.676, 11.864], [8.938, 6.659, 6.645], [8.978, 0.225, 6.873], [1.05, 9.75, 12.525], [2.813, 1.052, 8.952], [1.882, 6.342, 11.175], [2.383, 2.332, 9.983], [1.532, 1.488, 11.032], [2.714, 6.43, 12.569], [5.805, 4.181, 11.979], [8.029, 9.513, 7.431], [7.612, 8.754, 17.115], [9.863, 1.938, 23.947], [4.615, 9.772, 22.846], [1.116, 8.333, 24.371], [6.364, 1.937, 23.948], [10.113, 8.66, 19.942], [9.863, 7.188, 23.946], [3.037, 10.223, 18.475], [2.865, 8.655, 22.554], [8.113, 9.775, 22.85], [2.864, 7.184, 23.943], [4.69, 4.553, 20.812], [1.11, 5.892, 24.313], [1.114, 4.521, 22.845], [9.916, 1.171, 20.225], [8.109, 5.894, 24.32], [2.806, 0.759, 20.269], [7.958, 1.22, 17.198], [8.115, 3.087, 24.373], [5.551, 10.484, 18.095], [6.364, 3.407, 22.558], [4.905, 0.891, 15.079], [8.115, 8.336, 24.374], [4.613, 8.333, 24.372], [8.112, 4.524, 22.848], [0.378, 8.21, 18.02], [3.986, 0.742, 16.995], [4.508, 8.762, 19.066], [6.927, 6.341, 17.991], [2.864, 3.405, 22.553], [4.612, 3.084, 24.372], [6.826, 4.807, 16.203], [8.109, 0.645, 24.322], [9.852, 0.685, 22.362], [8.001, 4.724, 14.444], [5.826, 3.865, 18.497], [1.116, 3.083, 24.371], [2.859, 0.68, 22.361], [2.989, 5.728, 20.243], [8.704, 7.14, 20.026], [9.6, 10.37, 18.732], [1.206, 2.386, 15.223], [1.219, 1.91, 20.125], [0.79, 7.109, 20.49], [7.487, 1.583, 19.917], [1.114, 9.771, 22.845], [9.862, 8.659, 22.558], [6.359, 0.684, 22.362], [1.11, 0.642, 24.315], [4.614, 4.522, 22.845], [2.86, 5.93, 22.36], [6.515, 8.53, 19.571], [4.075, 2.655, 17.259], [6.364, 7.185, 23.947], [6.358, 5.934, 22.36], [6.722, 6.554, 20.186], [8.488, 9.815, 20.735], [1.238, 4.623, 20.761], [4.614, 0.642, 24.318], [4.26, 9.746, 20.75], [6.365, 8.658, 22.558], [4.419, 1.933, 20.105], [9.851, 5.934, 22.361], [6.047, 2.89, 20.351], [7.455, 10.281, 18.877], [9.863, 3.409, 22.558], [2.864, 1.935, 23.945], [10.033, 5.546, 20.207], [4.613, 5.891, 24.316], [3.307, 4.576, 18.574], [7.942, 4.73, 20.638], [0.968, 9.962, 20.731], [8.171, 10.128, 15.684], [4.456, 4.043, 17.765], [2.988, 9.735, 9.747], [4.671, 6.958, 20.077], [3.495, 5.033, 12.624], [6.642, 7.571, 16.994], [10.072, 2.15, 16.323], [5.183, 7.983, 17.155], [5.439, 2.057, 14.278], [6.868, 6.795, 15.665], [2.219, 1.077, 16.173], [1.802, 6.482, 13.876], [1.69, 6.798, 16.405], [9.467, 4.718, 14.134], [9.648, 5.551, 12.806], [2.611, 7.172, 18.646], [9.557, 2.625, 18.732], [0.483, 5.709, 18.296], [10.175, 3.419, 13.912], [8.274, 3.735, 16.99], [4.807, 4.943, 16.575], [1.257, 6.984, 17.912], [6.067, 3.143, 15.09], [8.948, 2.382, 17.352]]}, "run_times": ["melt and quench of 2 cells with the learned potential PET-MAD, 64 runs (168 atoms): 2,181 to 4,657 s each on 4 vCPUs (AMD EPYC, Intel Xeon).", "r²SCAN relaxation, 128 runs (168 atoms): 106 to 568 s each on 16 vCPUs (AMD EPYC, Intel Xeon).", "HSE06 single point, 4 runs (168 atoms): 390 to 736 s each on 16 vCPUs (AMD EPYC, Intel Xeon)."]}